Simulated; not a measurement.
{"formula": "Y5Ir2Pb", "space_group": "I4/mcm", "property": "relaxed structure and formation energy", "method": {"name": "r²SCAN", "program": "dft", "known_error": "On alloys and other crystals with few anions or none in our tests, it missed measured formation enthalpies by 0.05 eV per atom and volumes by 1.5% on average. Its competing phases and elements may have used one too. Put on one zero, their energies agreed within 0.13 meV per atom in nine of ten, but about one magnetic run in fifty ended in another state."}, "notes": ["A learned potential took the relaxation's first steps, and DFT finished it. No distortion of lower symmetry was looked for, except any that an order of spins or orbitals brings, so the crystal may be unstable against one.", "The values with spin–orbit coupling rest on a further run, with no atom moved and the spins started along c. All the others leave it out.", "The hull is built from a list of measured and predicted phases of these elements, in the same method. Most of those were relaxed by a learned potential and then loosely by DFT, which in a few left the potential's cell as it was.", "In our tests the cohesive energies of 22 transition metals missed by 0.4 eV per atom on average, and a compound carries its elements' errors in proportion.", "Without spin–orbit coupling, which lowers free atoms of Tl, Pb, Bi and Po, the cohesive energy is too high.", "The states at the Fermi level are averaged over about 0.1 eV.", "A label such as Y1 counts that element's sites, in the structure's order.", "The formation energy is relative to hcp Y (ferromagnetic in r²SCAN, unlike the real metal; the moments lower that metal by about 40 meV per Y atom), fcc Ir and fcc Pb.", "Our list of phases has no other structure of this formula, so none was compared."], "caution": "Some of these results are doubtful; see the notes after them.", "structure": {"cell": {"a": 7.749, "c": 13.789}, "sites": [["Y", "4c", 0, 0, 0], ["Y", "16l", 0.1585, 0.6585, 0.1322], ["Ir", "8h", 0.36, 0.86, 0], ["Pb", "4a", 0, 0, 0.25]], "relaxed_in": "r²SCAN", "before_relaxation": {"source": "a calculated one from the Materials Cloud three-dimensional crystals database, as copied in the data set Massive Atomic Diversity", "space_group": "I4/mcm", "cell": {"a": 7.694, "c": 13.45}, "sites": [["Y", "4c", 0, 0, 0], ["Y", "16l", 0.1586, 0.6586, 0.1334], ["Ir", "8h", 0.361, 0.861, 0], ["Pb", "4a", 0, 0, 0.25]]}}, "values": {"formation_energy_eV_per_atom": -0.782, "energy_above_hull_meV_per_atom": 23, "cohesive_energy_eV_per_atom": 5.49, "band_gap_eV": 0.0, "states_at_fermi_level_per_eV_per_atom": 0.91, "unenhanced_sommerfeld_coefficient_mJ_per_K2_per_mol_of_atoms": 2.15, "density_g_per_cm3": 8.31, "volume_Å3_per_atom": 25.87, "magnetic_order": "ferromagnetic", "kind_of_order_is_decided_in_this_method": false, "net_moment_μB_per_formula_unit": 0.42, "formation_energy_with_spin_orbit_eV_per_atom": -0.785, "band_gap_with_spin_orbit_eV": 0.0, "states_at_fermi_level_with_spin_orbit_per_eV_per_atom": 0.86, "dimensions_of_bonding": 3, "is_polar": false, "nearest_neighbours_Å": {"Y–Ir": 2.86, "Y–Pb": 3.34}, "neighbours": {"Y1": "4 Ir at 2.99 Å, 8 Y at 3.44 Å and 2 Pb at 3.45 Å", "Y2": "3 Ir (1 at 2.86 and 2 at 2.95 Å), 2 Pb at 3.34 Å and 4 Y (2 at 3.44, 1 at 3.47 and 1 at 3.65 Å)", "Ir": "8 Y (2 at 2.86, 4 at 2.95 and 2 at 2.99 Å) and 1 Ir at 3.07 Å", "Pb": "10 Y (8 at 3.34 and 2 at 3.45 Å)"}, "lowest_mixture_of_other_formulas": [{"formula": "Y5Ir3", "space_group": "P4/ncc", "share_of_atoms": 0.5, "formation_energy_eV_per_atom": -0.832, "structure_is_from": "the Materials Project"}, {"formula": "Y5IrPb2", "space_group": "Pnma", "share_of_atoms": 0.5, "formation_energy_eV_per_atom": -0.777, "structure_is_by_analogy": true}], "energy_above_that_mixture_meV_per_atom": 23}, "notes_on_the_results": {"notes": ["The magnetic order is undecided, since the lowest states are too close to rank with confidence. DFT often gives a metal weak moments that the real one lacks, so this one's may not be real."]}, "run_times": {"relaxation_and_ground_state": ["r²SCAN single point, 6 runs (16 atoms): from 8 s (75 k-points, light settings) to 25 s (75 k-points, spin-polarised, light settings) on 4 vCPUs (AMD EPYC), summing to 2.0 min.", "r²SCAN single point, 5 runs (16 atoms): from 12 s (245 k-points) to 73 s (75 k-points, spin-polarised, light settings) on 16 vCPUs (AMD EPYC), summing to 3.2 min.", "r²SCAN relaxation, 2 runs (16 atoms, 5×5×5 k-mesh, 5 steps): 15 s and 36 s (spin-polarised) on 16 vCPUs (AMD EPYC).", "r²SCAN single point with band energies (16 atoms, 245 k-points, bands at 70 k-points, spin-polarised): 42 s on 16 vCPUs (AMD EPYC).", "r²SCAN single point with density of states (16 atoms, 75 k-points, 600-point k-mesh for the density of states, spin-polarised): 21 s on 16 vCPUs (AMD EPYC).", "r²SCAN+SOC single point with density of states (16 atoms, 75 k-points, 600-point k-mesh for the density of states): 4.5 min on 16 vCPUs (AMD EPYC).", "Together these used 2.7 vCPU-hours."]}}